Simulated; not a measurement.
{"formula": "NpAsS", "space_group": "P2_1/m", "property": "surface energy and work function", "of": {"face": "(0 1 0)", "termination": "NpAsS, with NpAsS at 1.95 Å beneath it as cut"}, "method": {"name": "r²SCAN on a slab", "program": "dft", "known_error": "In our r²SCAN tests on four faces of Fe and Ni, work functions were 0.25 to 1.0 eV too low, and Fe's mean surface energy matched measurement; other magnets' are untested."}, "notes": ["The slab was started in the crystal's magnetic order, and no other was tried at the face.", "Its f electrons can settle in other orbitals than the crystal's, which isn't checked directly. In our tests that moved a metal's surface energy by about 0.1 J/m², and made an oxide's far too high.", "The surface stress is rough: in our test on one face of a metal, it went from 0.8 to 1.9 N/m with the mesh and the thickness.", "The moments are sizes, for each element's outermost atoms, however deep those lie. Each is within a sphere whose radius is about 0.4 of its atom's shortest bond, so a change in that bond at the face changes the value by that alone.", "The cut breaks 11.9 Np–S (2.85 to 2.87 Å), 5.9 Np–As (3.19 Å) and 3.0 As–As (2.56 Å) bonds per nm², besides 3.0 As–As (3.00 Å) contacts, for the two new faces together.", "The slab is bare and stoichiometric. A learned potential (PET-OMat) chose its cut and starting positions, from which r²SCAN relaxed it. A reconstruction may have been missed, and no other thickness was tried.", "The values leave out spin–orbit coupling.", "The remaining notes are on the crystal's structure and ground state.", "A partly filled 5f shell has several states in r²SCAN, and a calculation can end in one that is up to 0.1 eV per atom above the lowest, with another gap and another ranking of the magnetic orders. In our tests, r²SCAN's volumes for metals with moments on uranium, plutonium or americium ran from 6% too small to 15% too large. An order of the 5f electrons can distort a crystal far more here than it really does: in our tests it strained a cubic one by 3.5%.", "The ground state's moments on neptunium are the spins alone, without the orbital moments that spin–orbit coupling brings. The real moments on neptunium, and their order, may be quite different, and in many such metals they vanish.", "DFT can miss strong correlation in the 5f bands of neptunium, so the real states at the Fermi level may be quite different.", "r²SCAN can give a metal moments that are too large, or that the real one lacks, and can choose the wrong order."], "caution": "Some of these results are doubtful; see the notes after them.", "values": {"surface_energy_J_per_m2": 1.05, "work_function_eV": 3.9, "tensile_surface_stress_averaged_over_directions_N_per_m": 0.6, "outer_atoms_move_out_from_slab_middle_A": {"Np": -0.27, "As": -0.09, "S": 0.08}, "moment_within_spheres_of_topmost_atoms_μB": {"Np": 3.58}, "their_moment_within_spheres_in_the_crystal_μB": {"Np": 3.63}}, "structure": {"cell": {"a": 3.946, "b": 3.898, "c": 8.544, "beta": 90.72}, "sites": [["Np", "2e", 0.2397, 0.25, 0.29], ["As", "2e", 0.7108, 0.25, 0.005], ["S", "2e", 0.2545, 0.25, 0.6299]], "relaxed_in": "r²SCAN", "starting_structure": "a calculated one from the Materials Project", "slab": {"atoms": 36, "thickness_A": 11.7, "surface_cell": {"a": 7.89, "b": 8.54, "gamma": 89.3}}}, "ground_state": {"method": "r²SCAN", "program": "dft", "energy_above_hull_meV_per_atom": 0, "magnetic_order": "ferromagnetic", "kind_of_order_is_decided_in_this_method": false}, "notes_on_the_results": {"notes": ["Another cut of this face, which the learned potential puts about as low or lower, wasn't calculated to the end or failed a check.", "The remaining notes are on the crystal's structure and ground state.", "The crystal's relaxation began in space group P4/nmm with 6 atoms in the primitive cell, and didn't keep that symmetry.", "The magnetic order is undecided, since the lowest states are too close to rank with confidence.", "Spin–orbit coupling takes the ground state's density of states at the Fermi level from 0.11 to 0.15 per eV per atom."]}, "run_times": {"this_property": ["The learned potential PET-OMat, first guess at the structure, which DFT may not use (12 atoms): 8 s on 4 vCPUs (AMD EPYC).", "The learned potential PET-OMat, screening and relaxations of candidate slabs, 3 runs (at most 96 atoms): from 44 s (1 face) to 2.4 min (13 faces) on 16 vCPUs, summing to 4.0 min.", "r²SCAN relaxation in a fixed cell, 2 runs (24 atoms, 50 k-points, spin-polarised, cell with vacuum): 12 min (5 steps) and 15 min (7 steps) on 16 vCPUs.", "r²SCAN relaxation in a fixed cell (36 atoms, 25 k-points, spin-polarised, cell with vacuum, 8 steps): 2.8 h on 32 vCPUs (Intel Xeon).", "r²SCAN single point, 4 runs (spin-polarised): from 6.8 min (12 atoms, 833 k-points) to 11 min (24 atoms, 98 k-points, cell with vacuum) on 16 vCPUs (Intel Xeon), summing to 35 min.", "r²SCAN single point, 2 runs (spin-polarised, cell with vacuum): 39 min (24 atoms, 98 k-points) and 91 min (36 atoms, 49 k-points) on 32 vCPUs (Intel Xeon).", "r²SCAN single point, with its SCF unconverged, 2 runs (spin-polarised, cell with vacuum): 15 min (24 atoms, 98 k-points) and 37 min (36 atoms, 49 k-points) on 16 vCPUs (Intel Xeon).", "r²SCAN relaxation in a fixed cell, with its SCF unconverged, 2 runs (36 atoms, 25 k-points, spin-polarised, cell with vacuum): 97 min (7 steps) and 2.3 h (3 steps) on 16 vCPUs (Intel Xeon).", "r²SCAN relaxation in a fixed cell, unfinished (36 atoms, 25 k-points, spin-polarised, cell with vacuum): 5.0 h on 32 vCPUs (Intel Xeon).", "Together these used 413 vCPU-hours.", "These runs were for 4 cuts of its faces together."]}}